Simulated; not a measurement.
{"formula": "Y4NiCu3", "space_group": "Pmm2", "property": "electric field gradients and quadrupole couplings", "method": {"name": "r²SCAN", "program": "our DFT code", "known_error": "In our tests on 74 crystals, 83 quadrupole couplings of various elements lay typically 10% from the measured ones, and within 25% four times in five, though small ones can be far off."}, "notes": ["The gradients are for atoms at rest. Vzz is the tensor's principal value of largest size. A coupling is the size of eQVzz/h, for the isotope's tabulated quadrupole moment Q (Stone, IAEA, INDC(NDS)-0833, 2021). A site's number counts its element's sites in the structure's order.", "The gradient at Ni is less sure than the known error says. In our repeats of gradients over 0.3 × 10²¹ V/m² that passed our other checks, our DFT code's and VASP's sizes differed by over a quarter at 17 of 48 sites of Ni and 12 of 44 of Ir, against 4% of all others.", "The remaining notes are on the crystal's structure and ground state.", "The crystal lies 9 meV per atom above another structure of this formula, one built by analogy with a form of Nd₄NiCu₃, in space group Pm."], "caution": "Some of these results are doubtful; see the notes after them.", "structure": {"cell": {"a": 3.746, "b": 4.422, "c": 10.206}, "sites": [["Y", "1a", 0, 0, 0], ["Y", "1b", 0, 0.5, 0.2859], ["Y", "1c", 0.5, 0, 0.5131], ["Y", "1d", 0.5, 0.5, 0.7826], ["Ni", "1a", 0, 0, 0.717], ["Cu", "1b", 0, 0.5, 0.5757], ["Cu", "1c", 0.5, 0, 0.2145], ["Cu", "1d", 0.5, 0.5, 0.0747]], "relaxed_in": "r²SCAN", "starting_structure": "a calculated one from the Alexandria database"}, "values": {"sites": {"Y1": {"Vzz_1e21_V_per_m2": 1.93, "asymmetry": 0.93}, "Y2": {"Vzz_1e21_V_per_m2": 2.77, "asymmetry": 0.64}, "Y3": {"Vzz_1e21_V_per_m2": 2.33, "asymmetry": 0.21}, "Y4": {"Vzz_1e21_V_per_m2": 3.49, "asymmetry": 0.12}, "Ni": {"Vzz_1e21_V_per_m2": -4.17, "asymmetry": 0.25, "isotope": "61Ni", "quadrupole_coupling_size_MHz": 16.3, "highest_NQR_line_MHz": 8.25}, "Cu1": {"Vzz_1e21_V_per_m2": -5.2, "asymmetry": 0.18, "Vzz_axis": "along b", "isotope": "63Cu", "quadrupole_coupling_size_MHz": 27.7, "highest_NQR_line_MHz": 13.9}, "Cu2": {"Vzz_1e21_V_per_m2": -4.68, "asymmetry": 0.47, "Vzz_axis": "along b", "isotope": "63Cu", "quadrupole_coupling_size_MHz": 24.9, "highest_NQR_line_MHz": 12.9}, "Cu3": {"Vzz_1e21_V_per_m2": -4.97, "asymmetry": 0.37, "Vzz_axis": "along b", "isotope": "63Cu", "quadrupole_coupling_size_MHz": 26.5, "highest_NQR_line_MHz": 13.5}}}, "ground_state": {"method": "r²SCAN", "program": "our DFT code", "energy_above_hull_meV_per_atom": 9, "magnetic_order": "none"}, "notes_on_the_results": {"notes": ["By Löwdin's projections, Cu1's d orbitals hold 9.69 electrons, and dxy + dx²−y² − (dxz + dyz)/2 − dz² is 0.00, with z along the axis of Vzz; Cu2's d orbitals hold 9.70 electrons, and dxy + dx²−y² − (dxz + dyz)/2 − dz² is 0.00, with z along the axis of Vzz; Cu3's d orbitals hold 9.69 electrons, and dxy + dx²−y² − (dxz + dyz)/2 − dz² is 0.00, with z along the axis of Vzz. These counts move charge from anions to cations, so they compare only between sites with like neighbours, and to about 0.03 electron. A positive imbalance makes Vzz more positive, but uneven p orbitals, which aren't counted, often outweigh it.", "At Y1, Y2, Y3, Y4 and Ni, a coarser mesh of k-points may change the gradient by up to a quarter, or by 0.04 × 10²¹ V/m² where it is small.", "Where the asymmetry is near 1, Vzz's sign and axis say little."]}, "run_times": {"this_property": ["Our DFT code, r²SCAN single point with electric field gradients, 2 runs (8 atoms): 31 s (1,120 k-points) and 43 s (2,340 k-points) on 16 vCPUs (AMD EPYC).", "Our DFT code, r²SCAN single point (8 atoms, 528 k-points): 76 s on 4 vCPUs (Intel Xeon).", "Together these used 25 vCPU-minutes."]}}